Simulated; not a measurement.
{"material": "In₂Se₃-oct on ZrSe₃", "family": "stacked monolayers of unlike semiconductors", "design": {"first": "ZrSe3", "second": "In2Se3-oct"}, "what": "The band offsets of one monolayer on another. The barrier for an electron is the second sheet's conduction edge less the first's, and for a hole the first's valence edge less the second's. Where a sheet's two faces are of different elements, the one named last faces the other sheet. A polar sheet's free structure may be given either way up. No sheet's stability was tested. Structures are Cartesian, in Å.", "method": "Each free sheet is relaxed in r²SCAN+rVV10 within its structure type, after a rough relaxation in PBEsol. Its band edges against the vacuum are HSE06's, with r²SCAN's shift by spin–orbit coupling. A slightly strained common cell, relaxed in r²SCAN+rVV10, adds the dipole that joining makes. It stands for a twisted or incommensurate stack, on which the spacing and binding depend. The sheets' mixing of states and screening of each other are left out, as are excitons, and an alloy is one ordered cell. All is in VASP, without spin polarisation.", "check_against_measurements": {"summary": "No barrier for electrons was scored against a measurement in this family. Five between dichalcogenides of Mo, W or Pt were missed by 0.07 eV on average (Baranowski 2017, Li 2021, Catanzaro 2023, Zhao 2024, Zhang 2025). The one that was found for another sheet, from MoS₂ into BN, is converted from two measurements for holes that disagree (Xing 2020, Huberich 2026), and the calculation is 1.3 eV under their mean. The barrier for holes failed its check, mostly through doubtful measurements that it missed by up to 2.8 eV, as from WSe₂ into SnS₂ (Zribi 2019). It was 0.4 to 0.5 eV too small into BN from three dichalcogenides (Ulstrup 2019, Sushko 2020, Magorrian 2022), and 0.4 too large from MoSe₂ into PbI₂ (Xiao 2020). From WS₂ into GaS it is 0.97 eV, against 0.58 for stoichiometric GaS and 0.92 for a sulphur-poor film (Lu 2021). The least change below is a guess from those misses. No binding energy was checked.", "properties": {"barrier for electrons": {"bar": "unchecked", "least_change_taken_as_resolved": "0.6 eV"}}, "failed": {"barrier for holes": "an error in a change of 1.12 eV, against a bar of 0.35 and 1.07 for predicting no change, mostly through three doubtful measurements among nine"}}, "caution": "Some of these results are doubtful; see the notes after them.", "first": {"name": "ZrSe3", "formula": "ZrSe3", "structure_type": "chains of trigonal prisms, like ZrSe₃", "edges_against_the_facing_vacuum_eV": {"r2SCAN": {"valence": -5.631, "conduction": -4.781}, "HSE06": {"valence": -5.872, "conduction": -4.564}, "HSE06_with_spin_orbit_shift": {"valence": -5.779, "conduction": -4.558}}, "edges_in_this_cell's_zone": ["Γ", "0.58 Å⁻¹ from Γ"], "gap_eV": 1.222, "least_direct_gap_eV": 1.316, "vacuum_rise_from_far_to_facing_side_eV": 0.0, "before_relaxing": {"symbols": ["Zr", "Se", "Se", "Se", "Zr", "Se", "Se", "Se"], "cell": [[3.77, 0.0, 0.0], [0.0, 5.41, 0.0], [0.0, 0.0, 20.20238]], "positions": [[2.8275, 0.740069, 8.630233], [0.9425, 1.890623, 7.0], [2.8275, 3.430398, 9.604625], [0.9425, 4.950692, 7.056215], [0.9425, 3.436459, 11.572147], [0.9425, 0.74613, 10.597755], [2.8275, 2.285904, 13.20238], [2.8275, 4.635835, 13.146165]]}, "relaxed": {"symbols": ["Zr", "Se", "Se", "Se", "Zr", "Se", "Se", "Se"], "cell": [[3.763781, 0.0, 0.0], [0.0, 5.453173, 0.0], [0.0, 0.0, 20.240007]], "positions": [[2.822836, 0.739144, 8.64573], [0.940945, 1.901928, 7.0], [2.822836, 3.465939, 9.609542], [0.940945, 5.005818, 7.026639], [0.940945, 3.470714, 11.594277], [0.940945, 0.743919, 10.630465], [2.822836, 2.307929, 13.240007], [2.822836, 4.657212, 13.213368]]}}, "second": {"name": "In2Se3-oct", "formula": "In2Se3", "structure_type": "the polar α form, whose octahedral In is nearer the other sheet for oct, and whose tetrahedral In for tet", "edges_against_the_facing_vacuum_eV": {"r2SCAN": {"valence": -6.705, "conduction": -5.499}, "HSE06": {"valence": -6.989, "conduction": -5.432}, "HSE06_with_spin_orbit_shift": {"valence": -6.934, "conduction": -5.43}}, "edges_in_this_cell's_zone": ["Γ", "Γ"], "gap_eV": 1.504, "least_direct_gap_eV": 1.504, "vacuum_rise_from_far_to_facing_side_eV": 1.433, "before_relaxing": {"symbols": ["Se", "In", "Se", "In", "Se"], "cell": [[4.0348, 0.0, 0.0], [-2.0174, 3.494239, 0.0], [0.0, 0.0, 20.217328]], "positions": [[0.0, 0.0, 7.0], [0.0, 2.329493, 8.199109], [0.0, 2.329493, 10.819109], [2.0174, 1.164746, 12.018218], [0.0, 0.0, 13.217328]]}, "relaxed": {"symbols": ["Se", "In", "Se", "In", "Se"], "cell": [[4.032916, 0.0, 0.0], [-2.016458, 3.492607, 0.0], [0.0, 0.0, 20.744168]], "positions": [[0.0, 0.0, 7.0], [-0.0, 2.328405, 8.237844], [-0.0, 2.328405, 10.748834], [2.016458, 1.164202, 12.42927], [0.0, 0.0, 13.744168]]}}, "alignment": "type II, with electrons in In₂Se₃-oct and holes in ZrSe₃, 0.66 eV apart", "barriers_from_first_into_second_eV": {"electron": -0.559, "hole": 0.842}, "stack": {"principal_strains": [[-0.001, -0.0269], [0.0292, 0.001]], "spacing_A": 3.503, "rigid_binding_meV_per_A2": 14.56, "rise_of_second_sheet_by_the_dipole_eV": 0.313, "before_relaxing": {"symbols": ["Zr", "Se", "Se", "Se", "Zr", "Se", "Se", "Se", "Zr", "Se", "Se", "Se", "Zr", "Se", "Se", "Se", "Zr", "Se", "Se", "Se", "Zr", "Se", "Se", "Se", "Zr", "Se", "Se", "Se", "Zr", "Se", "Se", "Se", "Zr", "Se", "Se", "Se", "Zr", "Se", "Se", "Se", "Zr", "Se", "Se", "Se", "Zr", "Se", "Se", "Se", "Zr", "Se", "Se", "Se", "Zr", "Se", "Se", "Se", "Zr", "Se", "Se", "Se", "Zr", "Se", "Se", "Se", "Se", "In", "Se", "In", "Se", "Se", "In", "Se", "In", "Se", "Se", "In", "Se", "In", "Se", "Se", "In", "Se", "In", "Se", "Se", "In", "Se", "In", "Se", "Se", "In", "Se", "In", "Se", "Se", "In", "Se", "In", "Se", "Se", "In", "Se", "In", "Se", "Se", "In", "Se", "In", "Se", "Se", "In", "Se", "In", "Se", "Se", "In", "Se", "In", "Se"], "cell": [[10.788866, 0.0, 0.0], [0.376879, 14.795438, 0.0], [0.0, 0.0, 30.260175]], "positions": [[0.943176, 8.322433, 8.64573], [2.140545, 10.171864, 7.0], [3.640599, 8.322433, 9.609542], [5.211001, 10.171864, 7.026639], [3.692433, 10.171864, 11.594277], [0.99501, 10.171864, 10.630465], [2.495063, 8.322433, 13.240007], [4.81904, 8.322433, 13.213368], [6.337609, 8.322433, 8.64573], [7.534978, 10.171864, 7.0], [9.035032, 8.322433, 9.609542], [10.605434, 10.171864, 7.026639], [9.086866, 10.171864, 11.594277], [6.389443, 10.171864, 10.630465], [7.889496, 8.322433, 13.240007], [10.213473, 8.322433, 13.213368], [0.848957, 4.623574, 8.64573], [2.046325, 6.473004, 7.0], [3.546379, 4.623574, 9.609542], [5.116781, 6.473004, 7.026639], [3.598213, 6.473004, 11.594277], [0.90079, 6.473004, 10.630465], [2.400843, 4.623574, 13.240007], [4.72482, 4.623574, 13.213368], [6.24339, 4.623574, 8.64573], [7.440758, 6.473004, 7.0], [8.940812, 4.623574, 9.609542], [10.511214, 6.473004, 7.026639], [8.992646, 6.473004, 11.594277], [6.295223, 6.473004, 10.630465], [7.795276, 4.623574, 13.240007], [10.119253, 4.623574, 13.213368], [0.754737, 0.924715, 8.64573], [1.952106, 2.774145, 7.0], [3.45216, 0.924715, 9.609542], [5.022562, 2.774145, 7.026639], [3.503993, 2.774145, 11.594277], [0.80657, 2.774145, 10.630465], [2.306624, 0.924715, 13.240007], [4.630601, 0.924715, 13.213368], [6.14917, 0.924715, 8.64573], [7.346539, 2.774145, 7.0], [8.846593, 0.924715, 9.609542], [10.416995, 2.774145, 7.026639], [8.898426, 2.774145, 11.594277], [6.201003, 2.774145, 10.630465], [7.701057, 0.924715, 13.240007], [10.025034, 0.924715, 13.213368], [1.037396, 12.021293, 8.64573], [2.234765, 13.870723, 7.0], [3.734819, 12.021293, 9.609542], [5.30522, 13.870723, 7.026639], [3.786652, 13.870723, 11.594277], [1.089229, 13.870723, 10.630465], [2.589283, 12.021293, 13.240007], [4.91326, 12.021293, 13.213368], [6.431829, 12.021293, 8.64573], [7.629198, 13.870723, 7.0], [9.129252, 12.021293, 9.609542], [10.699653, 13.870723, 7.026639], [9.181085, 13.870723, 11.594277], [6.483662, 13.870723, 10.630465], [7.983716, 12.021293, 13.240007], [10.307693, 12.021293, 13.213368], [8.464803, 12.275358, 23.260175], [7.75383, 10.033625, 22.022331], [7.75383, 10.033625, 19.511341], [6.164835, 11.827012, 17.830905], [8.464803, 12.275358, 16.516007], [9.342824, 8.240239, 23.260175], [8.631851, 5.998505, 22.022331], [8.631851, 5.998505, 19.511341], [7.042856, 7.791892, 17.830905], [9.342824, 8.240239, 16.516007], [10.220845, 4.205119, 23.260175], [9.509871, 1.963386, 22.022331], [9.509871, 1.963386, 19.511341], [7.920877, 3.756773, 17.830905], [10.220845, 4.205119, 16.516007], [4.575841, 13.620398, 23.260175], [3.864867, 11.378665, 22.022331], [3.864867, 11.378665, 19.511341], [2.275873, 13.172052, 17.830905], [4.575841, 13.620398, 16.516007], [5.453862, 9.585279, 23.260175], [4.742888, 7.343545, 22.022331], [4.742888, 7.343545, 19.511341], [3.153894, 9.136932, 17.830905], [5.453862, 9.585279, 16.516007], [6.331883, 5.550159, 23.260175], [5.620909, 3.308426, 22.022331], [5.620909, 3.308426, 19.511341], [4.031915, 5.101813, 17.830905], [6.331883, 5.550159, 16.516007], [7.209904, 1.51504, 23.260175], [6.875809, 14.068744, 22.022331], [6.875809, 14.068744, 19.511341], [4.909936, 1.066694, 17.830905], [7.209904, 1.51504, 16.516007], [1.5649, 10.930318, 23.260175], [0.853926, 8.688585, 22.022331], [0.853926, 8.688585, 19.511341], [10.053798, 10.481972, 17.830905], [1.5649, 10.930318, 16.516007], [2.44292, 6.895199, 23.260175], [1.731947, 4.653466, 22.022331], [1.731947, 4.653466, 19.511341], [10.931819, 6.446853, 17.830905], [2.44292, 6.895199, 16.516007], [3.320941, 2.86008, 23.260175], [2.609968, 0.618346, 22.022331], [2.609968, 0.618346, 19.511341], [1.020974, 2.411733, 17.830905], [3.320941, 2.86008, 16.516007], [0.31, 0.17, 23.260175], [10.764771, 12.723704, 22.022331], [10.764771, 12.723704, 19.511341], [9.175777, 14.517091, 17.830905], [0.31, 0.17, 16.516007]]}, "relaxed": {"symbols": ["Zr", "Se", "Se", "Se", "Zr", "Se", "Se", "Se", "Zr", "Se", "Se", "Se", "Zr", "Se", "Se", "Se", "Zr", "Se", "Se", "Se", "Zr", "Se", "Se", "Se", "Zr", "Se", "Se", "Se", "Zr", "Se", "Se", "Se", "Zr", "Se", "Se", "Se", "Zr", "Se", "Se", "Se", "Zr", "Se", "Se", "Se", "Zr", "Se", "Se", "Se", "Zr", "Se", "Se", "Se", "Zr", "Se", "Se", "Se", "Zr", "Se", "Se", "Se", "Zr", "Se", "Se", "Se", "Se", "In", "Se", "In", "Se", "Se", "In", "Se", "In", "Se", "Se", "In", "Se", "In", "Se", "Se", "In", "Se", "In", "Se", "Se", "In", "Se", "In", "Se", "Se", "In", "Se", "In", "Se", "Se", "In", "Se", "In", "Se", "Se", "In", "Se", "In", "Se", "Se", "In", "Se", "In", "Se", "Se", "In", "Se", "In", "Se", "Se", "In", "Se", "In", "Se"], "cell": [[10.788866, 0.0, 0.0], [0.376879, 14.795438, 0.0], [0.0, 0.0, 30.463477]], "positions": [[0.94606, 8.321674, 8.658813], [2.158383, 10.138176, 7.000872], [3.641042, 8.319821, 9.63301], [5.203171, 10.202973, 7.020045], [3.696246, 10.172808, 11.639936], [0.998441, 10.172114, 10.664182], [2.482838, 8.374159, 13.299249], [4.828074, 8.27125, 13.271797], [6.338589, 8.319865, 8.659161], [7.549661, 10.137752, 7.000137], [9.035164, 8.322586, 9.622512], [10.600718, 10.203408, 7.01903], [9.09277, 10.170349, 11.632333], [6.391241, 10.16941, 10.662989], [7.882188, 8.356835, 13.306563], [10.227849, 8.284308, 13.250051], [0.851567, 4.621725, 8.659558], [2.064054, 6.439046, 7.001474], [3.545822, 4.619199, 9.637025], [5.108587, 6.504131, 7.019727], [3.591225, 6.472052, 11.644309], [0.899135, 6.472448, 10.662384], [2.38995, 4.656966, 13.322523], [4.736055, 4.58726, 13.282345], [6.243824, 4.621577, 8.659255], [7.454979, 6.439031, 7.0], [8.938176, 4.625184, 9.620323], [10.506467, 6.504407, 7.019617], [8.980577, 6.474833, 11.629392], [6.290464, 6.470997, 10.665578], [7.799108, 4.639344, 13.319507], [10.143759, 4.603743, 13.211027], [0.758104, 0.922745, 8.65928], [1.970065, 2.740265, 7.001217], [3.454646, 0.924625, 9.637945], [5.014337, 2.805458, 7.01979], [3.5026, 2.773736, 11.651464], [0.808759, 2.771418, 10.663581], [2.2917, 0.954034, 13.310675], [4.637692, 0.895942, 13.304926], [6.150164, 0.923268, 8.659598], [7.360706, 2.74034, 7.000399], [8.850459, 0.923647, 9.619248], [10.412391, 2.805584, 7.019758], [8.894689, 2.773935, 11.623669], [6.197614, 2.774128, 10.664835], [7.677418, 0.934496, 13.245018], [10.02478, 0.912704, 13.274371], [1.041012, 12.020358, 8.658547], [2.252756, 13.836958, 7.000631], [3.738282, 12.022731, 9.633717], [5.29743, 13.902179, 7.020158], [3.794857, 13.872196, 11.647616], [1.096066, 13.869428, 10.665394], [2.572432, 12.068132, 13.286833], [4.917901, 11.977142, 13.294922], [6.433387, 12.019002, 8.659074], [7.643803, 13.836875, 7.00038], [9.134812, 12.018338, 9.621403], [10.695152, 13.902037, 7.019271], [9.194364, 13.867511, 11.625742], [6.486663, 13.869828, 10.66253], [7.955458, 12.050896, 13.239318], [10.301168, 11.990766, 13.307688], [8.457653, 12.279656, 23.462126], [7.765705, 10.023162, 22.256768], [7.747079, 10.03908, 19.741177], [6.150429, 11.840295, 18.074971], [8.471337, 12.281825, 16.805326], [9.339061, 8.244728, 23.459059], [8.645858, 5.985957, 22.260568], [8.625865, 6.000069, 19.744256], [7.024034, 7.804202, 18.078291], [9.343378, 8.237071, 16.808755], [10.217707, 4.207645, 23.461558], [9.522818, 1.952577, 22.258034], [9.510553, 1.966091, 19.742511], [7.902661, 3.772445, 18.087921], [10.220403, 4.195076, 16.800354], [4.567033, 13.628521, 23.459558], [3.876138, 11.372979, 22.255861], [3.860093, 11.382317, 19.736629], [2.267158, 13.172266, 18.067969], [4.575901, 13.625926, 16.774638], [5.445584, 9.594116, 23.459857], [4.754771, 7.33769, 22.256142], [4.736568, 7.348097, 19.738159], [3.146816, 9.142067, 18.072092], [5.458224, 9.595845, 16.774443], [6.32508, 5.557215, 23.460259], [5.630648, 3.299273, 22.259881], [5.612344, 3.312357, 19.741219], [4.022144, 5.108564, 18.069116], [6.332219, 5.558798, 16.780821], [7.20237, 1.518725, 23.458198], [6.885307, 14.056799, 22.254749], [6.868718, 14.073836, 19.738804], [4.893703, 1.077322, 18.074408], [7.209428, 1.52463, 16.79666], [1.560798, 10.935016, 23.463254], [0.872045, 8.677079, 22.260491], [0.854319, 8.693519, 19.743649], [10.048346, 10.493974, 18.089886], [1.565819, 10.91411, 16.777693], [2.439503, 6.896545, 23.462284], [1.746426, 4.639909, 22.255093], [1.729996, 4.658088, 19.738289], [10.924264, 6.4531, 18.083558], [2.445283, 6.885538, 16.778852], [3.312424, 2.862229, 23.462442], [2.616832, 0.608304, 22.255227], [2.603687, 0.622297, 19.737453], [1.017922, 2.414506, 18.069282], [3.325017, 2.856168, 16.769563], [0.302703, 0.172383, 23.463477], [10.774969, 12.710823, 22.259058], [10.764118, 12.725415, 19.74381], [9.169933, 14.535955, 18.086933], [0.315985, 0.154883, 16.782993]]}}, "notes_on_the_results": {"warnings": ["Whatever its alignment is said to be, the junction has next to no gap, by HSE06's or r²SCAN's edges or at the k-points of the strained stack. Electrons can then cross between the sheets, which the stack's coarse k-mesh counts badly, so the dipole, the barriers and the type of alignment are unreliable."]}, "run_times": ["r²SCAN+rVV10 relaxation of a free sheet in VASP, on 9×6 k-points (8 atoms): 1,345 s on 16 vCPUs (Intel Xeon).", "r²SCAN and HSE06 bands of a free sheet in VASP, on 12×10 k-points (8 atoms): 1,225 s on 60 vCPUs (Intel Xeon).", "r²SCAN bands of a free sheet with spin–orbit coupling in VASP, on 12×10 k-points (8 atoms): 183 s on 60 vCPUs (Intel Xeon).", "r²SCAN+rVV10 relaxation of a free sheet in VASP, on 8×8 k-points (5 atoms): 721 s on 16 vCPUs (AMD EPYC).", "r²SCAN and HSE06 bands of a free sheet in VASP, on 12×12 k-points (5 atoms): 525 s on 16 vCPUs (Intel Xeon).", "r²SCAN bands of a free sheet with spin–orbit coupling in VASP, on 24×24 k-points (5 atoms): 746 s on 16 vCPUs (AMD EPYC).", "r²SCAN+rVV10 search for the stack's spacing in VASP, on 2×2 k-points (119 atoms): 4,241 s on 60 vCPUs (Intel Xeon).", "r²SCAN+rVV10 relaxation of the stack in VASP, on 2×2 k-points, 2 runs (119 atoms): 2,894 to 5,514 s each on 60 vCPUs (AMD EPYC, Intel Xeon).", "r²SCAN+rVV10 energy and dipole of the stack in VASP, on 2×2 k-points (119 atoms): 13,446 s on 60 vCPUs (AMD EPYC).", "r²SCAN+rVV10 energy and dipole of the stack's lower sheet in VASP, on 2×2 k-points (64 atoms): 970 s on 60 vCPUs (AMD EPYC).", "r²SCAN+rVV10 energy and dipole of the stack's upper sheet in VASP, on 2×2 k-points (55 atoms): 799 s on 60 vCPUs (AMD EPYC)."]}